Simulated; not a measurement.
{"formula": "Sr2TiRh4As3", "space_group": "P-4m2", "property": "orbital make-up of the electronic states", "method": {"name": "r²SCAN, with Löwdin's projections of the states", "program": "our DFT code", "known_error": "In our tests on 61 crystals, our DFT code and VASP agreed within 0.05 eV on a centre and 1 point on a share nine times in ten, but another choice of orbitals often changes a share by 10 to 60% of itself, and typically moves a centre by 0.1 eV, or by 0.3 for an early metal's d and 0.7 for a metal's p."}, "notes": ["Our DFT code projects the states on free atoms' orbitals, made orthogonal by Löwdin's method, and our own script averages over energy, so counts and shares are approximate.", "A shell's centre is the mean energy of the middle 80% of its filled states, over all its element's atoms, and its marks are the means around their 10% and 90% points. Its count includes its share of the bonds, so a formally empty shell has one too.", "Energies are from the Fermi level, and states are counted down to −12 eV, or −17 for Ti 3d, As 4s and As 4p. A shell may have gaps between its marks, so its centre is a mean and needn't be a level. Weight in a distant band can pull a mark far out, and the centre too.", "Densities of states are of both spins, and are converged to about 5%, except beside narrow peaks and in dips. Those at the Fermi level are averaged over about 0.1 eV, so beside a steep edge they take in its tail.", "The rest of the states lies in shells that aren't named, such as most elements' outer s, or in no orbital, as between the atoms. Most metals' empty p shells aren't projected on, so their neighbours' counts and shares take in part of that weight.", "The empty d shell of Sr is projected on for the shares, and not for the counts.", "The d shell of Sr is wide enough to take in part of the neighbours' states, so its weight at the Fermi level can be too high."], "values": {"filled_shells": {"Ti 3d": {"electrons_per_atom": 2.8, "centre_eV": -2.2, "lower_mark_eV": -4.6, "upper_mark_eV": -0.2}, "Rh 4d": {"electrons_per_atom": 8.5, "centre_eV": -2.85, "lower_mark_eV": -4.9, "upper_mark_eV": -1.2}, "As 4s": {"electrons_per_atom": 1.6, "centre_eV": -11.93, "lower_mark_eV": -12.3, "upper_mark_eV": -7.7}, "As 4p": {"electrons_per_atom": 3.8, "centre_eV": -4.17, "lower_mark_eV": -5.7, "upper_mark_eV": -0.9}}, "states_at_the_fermi_level_per_eV_per_atom": 0.53, "mean_states_per_eV_per_atom_in_ranges_from_the_fermi_level": {"−1.5 to 0 eV": 0.54, "−0.3 to 0 eV": 0.63, "0 to 0.3 eV": 0.53, "0 to 1.5 eV": 0.53}, "shares_at_the_fermi_level_percent": {"Rh 4d": 33, "Ti 3d": 25, "As 4p": 19, "Sr 4d": 12, "As 4s": 2, "the rest": 9}, "states_at_the_fermi_level_per_eV_per_atom_of_its_element": {"Sr 4d": 0.32, "Ti 3d": 1.32, "Rh 4d": 0.43, "As 4s": 0.03, "As 4p": 0.33}}, "structure": {"cell": {"a": 4.147, "c": 10.791}, "sites": [["Sr", "2g", 0, 0.5, 0.2555], ["Ti", "1a", 0, 0, 0], ["Rh", "1c", 0.5, 0.5, 0.5], ["Rh", "1d", 0, 0, 0.5], ["Rh", "2g", 0, 0.5, 0.8656], ["As", "1b", 0.5, 0.5, 0], ["As", "2g", 0, 0.5, 0.6317]], "relaxed_in": "r²SCAN", "starting_structure": "a calculated one from the Alexandria database"}, "ground_state": {"method": "r²SCAN", "program": "our DFT code", "energy_above_hull_meV_per_atom": 85, "magnetic_order": "none"}, "notes_on_the_results": {"notes": ["Within 1.5 eV of the Fermi level the density of states, per eV and atom and averaged over about 0.1 eV, is highest (0.86) at the upper end of that range. Within 1.5 eV of the Fermi level it is lowest (0.34) at +0.95 eV."]}, "run_times": {"this_property": ["Our DFT code, r²SCAN single point with density of states, 2 runs (10 atoms, 324 k-points, 1,536-point k-mesh for the density of states): 58 to 65 s each on 16 vCPUs (Intel Xeon).", "Of these, the runs added for the analysis of the shells (methods run: r²SCAN) used 15 vCPU-minutes.", "Of these, the runs added for the analysis of the Fermi level (methods run: r²SCAN) used 17 vCPU-minutes.", "A calculation may also rest on runs that weren't added for it."]}}